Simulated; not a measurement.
{"guest": "I", "face": "TiN(100)", "about": "I in place of N, from the face inwards. That bears on whether it gathers at the face of a growing film of TiN, or is buried in it.", "method": "Plane-wave PAW DFT in VASP 6.6.1, with its usual datasets at 450 eV. rev-vdW-DF2 made the structures, from the proposals of the learned potential PET-MAD. RPBE, BEEF-vdW and r²SCAN+rVV10 are single points on those, with all lengths scaled to each one's own lattice. The face is an ideal one, in a small cell with no other defect, and energies are electronic unless they say otherwise. The slab is Ti48N48, 10.6 Å thick with its lowest 32 atoms held, in a cell of 0.72 nm² by 24.1 Å. Its k-mesh is 3×3 for structures and 4×4 shifted for energies, which are extrapolated from a Gaussian smearing of 0.2 eV, and have a dipole correction. The slab's runs have no spin, and each state was tested for a magnet from one start in rev-vdW-DF2. Against rev-vdW-DF2's, lengths are +1.1% in RPBE, +0.6% in BEEF-vdW, +0.0% in r²SCAN+rVV10. The guest is counted from HI less ½ H2, in the gas, and the atom that it replaces from NH3 less 3/2 H2, in the gas, which needn't be in equilibrium with this compound.", "search": "One N atom was replaced in each of 3 of its planes. At each site, PET-MAD relaxed 32 starts up to 1.5 Å off the site, and DFT the lowest one or two that stayed within 2.4 Å of it and left the other atoms on theirs. Any structure in which whole planes of the film had slid was set aside, even if lower, since these values are for the unfaulted film. The guest may be lower between the atoms, on top of the face, or where a neighbour has filled the site, none of which is sought here, and nor is any barrier.", "known_errors": ["Our check against measurements, mostly quoted ones, had only lone atoms in pure metals, with no halogen and only two on a lattice site. It added the interstitials' zero-point energies. For the deepest H's energy against the enthalpy of solution in the bulk, in 14 cases (H), rev-vdW-DF2 was off by a mean 0.11 eV (24% of their mean size), and by 21% in the changes between them, which met our mark. The first figure is 42% in RPBE, 52% in BEEF-vdW and 23% in r²SCAN+rVV10. For the face's state against the deepest, beside the enthalpy of segregation, in 15 cases (C, S, Si and H), rev-vdW-DF2 was off by a mean 0.29 eV (23% of their mean size), and by 56% in the changes between them, which missed our mark. The first figure is 25% in RPBE, 25% in BEEF-vdW and 30% in r²SCAN+rVV10. Those on a lattice site were off by 0.70 eV (50%) and 0.75 eV (79%), against measurements that we had marked beforehand as weak.", "In random samples, the differences between a case's states and tops moved by a mean 0.01 eV (1% of their mean size) and at most 0.10 eV, in 174 cases, with two more k-points each way in rev-vdW-DF2. Lone atoms' formation energies then moved by a mean 0.01 eV (1% of their mean size) and at most 0.14 eV, in 171 cases. The Bader charges' grid wasn't tested.", "Our DFT code, a second code with its own datasets, differed on the energies between states and tops by a mean 0.02 eV (1% of their mean size) and at most 0.14 eV, in 122 cases, and in r²SCAN+rVV10 by a mean 0.02 eV (1% of their mean size) and at most 0.15 eV, in 122 cases. It didn't repeat the formation energies.", "On lattice sites, a larger slab moved those differences in rev-vdW-DF2 by a mean 0.11 eV (13% of their mean size) and at most 0.53 eV, in 18 cases, and the formation energies by a mean 0.09 eV (5% of their mean size) and at most 0.59 eV, in 20 cases.", "Between the atoms, a larger slab moved those differences in rev-vdW-DF2 by a mean 0.08 eV (4% of their mean size) and at most 0.37 eV, in 9 cases, and the formation energies by a mean 0.05 eV (4% of their mean size) and at most 0.20 eV, in 9 cases.", "With three times the starts, on the same potential, 1 of 119 states and 1 of 15 tops were new or over 0.05 eV lower."], "sites": [{"site_under_the_outermost_atoms_Å": 0.0, "the_guest_lies": "beside or over the vacancy, rather than in it", "formation_energy_eV": {"rev-vdW-DF2": -0.55, "RPBE": -0.62, "BEEF-vdW": -0.59, "r²SCAN+rVV10": -0.58, "range": "0.07 eV, 12% of their mean size", "signs": "agree"}, "energy_over_that_at_4.3_Å_eV": {"rev-vdW-DF2": -10.95, "RPBE": -10.74, "BEEF-vdW": -10.82, "r²SCAN+rVV10": -11.56, "range": "0.82 eV, 7% of their mean size", "signs": "agree"}, "in_rev-vdW-DF2": {"move_off_the_site_Å": 1.96, "height_over_the_clean_face's_outermost_atoms_Å": 1.96, "nearest_neighbours_Å": {"Ti": [3.06, 3.06, 3.06, 3.06], "N": [3.57, 3.57, 3.57, 3.57]}, "bader_charge_e": -0.63, "largest_move_of_a_film_atom_Å": 0.13, "it_and_its_neighbours_Å": "I 0.00 0.00 1.96; Ti 0.00 -2.23 -0.13; Ti -2.24 0.00 -0.13; Ti 2.24 0.00 -0.13; Ti 0.00 2.24 -0.13; N -2.11 -2.11 0.00; N 2.11 -2.11 0.00; N -2.11 2.11 0.00; N 2.11 2.11 0.00"}}, {"site_under_the_outermost_atoms_Å": 2.1, "outcome": "No minimum was found with the guest on that site. DFT's starts ended 2 with one of the film's atoms moved by over 1.5 Å."}, {"site_under_the_outermost_atoms_Å": 4.3, "the_guest_lies": "in the site", "formation_energy_eV": {"rev-vdW-DF2": 10.4, "RPBE": 10.12, "BEEF-vdW": 10.23, "r²SCAN+rVV10": 10.98, "range": "0.86 eV, 8% of their mean size", "signs": "agree"}, "in_rev-vdW-DF2": {"move_off_the_site_Å": 0.26, "height_over_the_clean_face's_outermost_atoms_Å": -4.04, "nearest_neighbours_Å": {"Ti": [2.41, 2.41, 2.41, 2.41, 2.45, 2.56], "N": [2.94, 2.94, 2.94, 2.94]}, "bader_charge_e": -0.49, "largest_move_of_a_film_atom_Å": 0.61, "it_and_its_neighbours_Å": "I 0.00 0.00 -4.04; Ti 0.00 2.40 -4.26; Ti -2.40 0.00 -4.26; Ti 0.00 -2.40 -4.26; Ti 2.40 0.00 -4.26; Ti 0.00 0.00 -1.59; Ti 0.00 0.00 -6.59; N 0.00 2.11 -1.99; N 2.11 0.00 -1.99; N -2.11 0.00 -1.99; N 0.00 -2.11 -1.99"}}], "doubts": ["Some of these results are doubtful; see the notes after them."], "notes_on_the_results": {"doubts": ["The state at 0.0 Å may be a magnet, as its test with spin gave no usable energy.", "The state at 4.3 Å may be a magnet, as its test with spin gave no usable energy."]}, "run_times": ["rev-vdW-DF2 single points on a crystal at several volumes in VASP (2 atoms): 486 s on 16 vCPUs (AMD EPYC).", "RPBE single points on a crystal at several volumes in VASP (2 atoms): 38 s on 16 vCPUs (AMD EPYC).", "BEEF-vdW single points on a crystal at several volumes in VASP (2 atoms): 399 s on 16 vCPUs (AMD EPYC).", "r²SCAN+rVV10 single points on a crystal at several volumes in VASP (2 atoms): 128 s on 16 vCPUs (AMD EPYC).", "a search with the learned potential PET-MAD, 4 runs (96 atoms): 50 to 122 s each on 16 vCPUs (AMD EPYC).", "rev-vdW-DF2 relaxation of a slab in VASP, with the learned potential PET-MAD choosing the steps, 6 runs (96 atoms): 2,217 to 20,937 s each on 16 vCPUs (AMD EPYC).", "rev-vdW-DF2 single point on a slab in VASP, with Bader's charges by critic2, 3 runs (96 atoms): 1,274 to 1,696 s each on 16 vCPUs (AMD EPYC, Intel Xeon).", "RPBE, BEEF-vdW and r²SCAN+rVV10 single points on a slab in VASP, 3 runs (96 atoms): 6,599 to 6,988 s each on 16 vCPUs (AMD EPYC).", "rev-vdW-DF2 test for spin in VASP, 3 runs (96 atoms): 11,886 to 16,120 s each on 16 vCPUs (AMD EPYC).", "rev-vdW-DF2 relaxation of a molecule, and its single points in four functionals, in VASP, 3 runs (2 to 4 atoms): 132 to 291 s each on 16 vCPUs (AMD EPYC, Intel Xeon)."]}